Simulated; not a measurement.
{"material": "amorphous B₂O₃ on InAlAs₂", "family": "amorphous insulators on silicon, germanium and other cubic channels", "design": {"channel": "InAlAs2", "host": "B", "guest": null, "share": 0.2, "nitrogen": 0}, "what": "one periodic stack of amorphous B₂O₃ and InAlAs₂(001), with two interfaces", "formula": "Al24In24As40B72O120", "method": "A stack is periodic, with two abrupt interfaces on InAlAs₂(001), and has no native oxide, interlayer, hydrogen or fixed charge. Both of the channel's faces end in Al and In. The insulator has just enough extra anions to take the electrons of the faces' cut bonds. The channel is an unstrained, ordered cell of eight atoms, and not a random alloy. The insulator was melted and quenched between the faces by the learned potential PET-MAD, with every mass set to 25 u, under restraints that keep the channel whole, its back bonds free of anions, the anions apart and the film unpolarised. Then r²SCAN relaxed it for up to about eight steps at one k-point, with the channel's inner planes held, and lined up the two sides by the potentials at their atoms. The insulator's edges are medians over 6 cells of the glass alone, which PET-MAD quenched and r²SCAN relaxed. They are from PBE0 with 1/ε∞ of exact exchange, in one snapshot of PET-MAD's zero-point and 300 K vibrations. The channel's edges are HSE06's at r²SCAN's lattice, with the valence edge raised as spin–orbit coupling raises r²SCAN's. The code is our DFT code, but for the channel's lattice and spin–orbit shift and the glass's ε∞, which are VASP's.", "check_against_measurements": {"summary": "This method failed its check, against internal photoemission from one group on 12 channels and photoemission from seven groups on silicon. Between channels, a change in the insulator's conduction edge over the channel's valence edge was 0.68 eV off (root mean square), where 0.5 was allowed and predicting no change gives 0.70. A change of insulator was 0.69 eV off for electrons, against 0.64, and 0.87 for holes, against 0.92. Without silica, both were about twice as far off as predicting no change. Against internal photoemission, the conduction edges of insulators other than silica lay 0.5 eV too low on silicon, on average, and 0.5 eV too high on germanium. Barriers for holes were 0.7 eV too high on average, and Al₂O₃'s and HfO₂'s on silicon 0.9 to 2.3 eV too high. Nine of the alloy channels weren't compared, SiGe among them. The channel's gap, which the barrier for electrons subtracts, is unchecked, as are the density, the permittivity and the bonds.", "properties": {}}, "caveats": ["The potential feels no long-range field, and it sets where the ions near the interface end up, and so the interface's dipole. Melting eight pairs again in r²SCAN moved their mean barriers by up to 0.7 eV, and the standard errors leave that out.", "A stack has a gap if r²SCAN gives it over 0.3 eV at its one k-point. The others are averaged in, and the mean is unsound if they are the majority.", "By our own rule, a cell is partly crystallised if its cations' strongest Bragg peak is over half a perfect crystal's. Glassy ones have 0.15 to 0.4 of it, and some lie between.", "The hybrid's gaps of these glasses can miss those of real films by about 2 eV either way. Silica's is 9.9 eV against a measured 8.9 (Afanas'ev and Stesmans, 2000)."], "this_stack": {"electron_barrier_ev": 3.799, "hole_barrier_ev": 5.223, "r2scan_gap_at_one_k_point_ev": 1.776}, "mean_of_all_stacks": {"electron_barrier_ev": 4.237, "hole_barrier_ev": 4.786, "percent_with_a_gap": 100.0}, "partly_crystallised": false, "strongest_bragg_peak_of_the_cations": 0.118, "mean_atom_of_the_channel_faces": {"bonds_to_insulator_anions": 2.125, "bonds_to_insulator_cations": 0.062, "bonds_along_the_face": 0.0, "share_with_under_four_bonds": 0.0}, "largest_force_left_ev_angstrom": 0.112, "quench_ps": 13.8, "structure_from_learned_potential": {"lattice_angstrom": [[11.771, 0.0, 0.0], [0.0, 11.771, 0.0], [0.0, 0.0, 35.514]], "sites_fractional": [["Al", 0.9948, 0.9896, 0.403], ["In", 0.2145, 0.2124, 0.4095], ["Al", 0.9856, 0.5145, 0.415], ["In", 0.2462, 0.723, 0.4127], ["Al", 0.5071, 0.0352, 0.4147], ["In", 0.779, 0.2624, 0.4084], ["Al", 0.5515, 0.5092, 0.4224], ["In", 0.7447, 0.7312, 0.4111], ["As", 0.1074, 0.3755, 0.3744], ["As", 0.383, 0.1316, 0.3697], ["As", 0.1258, 0.8644, 0.3703], ["As", 0.4004, 0.6109, 0.3776], ["As", 0.6235, 0.3756, 0.3728], ["As", 0.8902, 0.1237, 0.3649], ["As", 0.604, 0.8763, 0.3776], ["As", 0.8875, 0.6285, 0.3671], ["Al", 0.0046, 0.2536, 0.3292], ["In", 0.2514, 0.9986, 0.3297], ["Al", 0.0035, 0.7523, 0.329], ["In", 0.2544, 0.4979, 0.3341], ["Al", 0.5043, 0.2564, 0.3309], ["In", 0.7406, 0.9927, 0.3323], ["Al", 0.498, 0.7473, 0.3341], ["In", 0.7492, 0.5004, 0.3299], ["As", 0.1142, 0.125, 0.29], ["As", 0.3858, 0.375, 0.29], ["As", 0.1142, 0.625, 0.29], ["As", 0.3858, 0.875, 0.29], ["As", 0.6142, 0.125, 0.29], ["As", 0.8858, 0.375, 0.29], ["As", 0.6142, 0.625, 0.29], ["As", 0.8858, 0.875, 0.29], ["Al", 0.0, 0.0, 0.2486], ["In", 0.25, 0.25, 0.2486], ["Al", 0.0, 0.5, 0.2486], ["In", 0.25, 0.75, 0.2486], ["Al", 0.5, 0.0, 0.2486], ["In", 0.75, 0.25, 0.2486], ["Al", 0.5, 0.5, 0.2486], ["In", 0.75, 0.75, 0.2486], ["As", 0.1142, 0.375, 0.2072], ["As", 0.3858, 0.125, 0.2072], ["As", 0.1142, 0.875, 0.2072], ["As", 0.3858, 0.625, 0.2072], ["As", 0.6142, 0.375, 0.2072], ["As", 0.8858, 0.125, 0.2072], ["As", 0.6142, 0.875, 0.2072], ["As", 0.8858, 0.625, 0.2072], ["Al", 0.0, 0.25, 0.1657], ["In", 0.25, 0.0, 0.1657], ["Al", 0.0, 0.75, 0.1657], ["In", 0.25, 0.5, 0.1657], ["Al", 0.5, 0.25, 0.1657], ["In", 0.75, 0.0, 0.1657], ["Al", 0.5, 0.75, 0.1657], ["In", 0.75, 0.5, 0.1657], ["As", 0.1142, 0.125, 0.1243], ["As", 0.3858, 0.375, 0.1243], ["As", 0.1142, 0.625, 0.1243], ["As", 0.3858, 0.875, 0.1243], ["As", 0.6142, 0.125, 0.1243], ["As", 0.8858, 0.375, 0.1243], ["As", 0.6142, 0.625, 0.1243], ["As", 0.8858, 0.875, 0.1243], ["Al", 0.0007, 0.9957, 0.083], ["In", 0.2573, 0.2436, 0.0829], ["Al", 0.0013, 0.495, 0.0827], ["In", 0.2535, 0.745, 0.0824], ["Al", 0.504, 0.9977, 0.0838], ["In", 0.7567, 0.2465, 0.0818], ["Al", 0.4999, 0.5027, 0.0837], ["In", 0.7541, 0.7493, 0.0819], ["As", 0.1218, 0.3691, 0.0417], ["As", 0.3983, 0.1225, 0.0408], ["As", 0.1021, 0.8564, 0.0418], ["As", 0.3954, 0.6278, 0.0398], ["As", 0.6156, 0.3784, 0.0461], ["As", 0.8913, 0.1162, 0.0401], ["As", 0.625, 0.8856, 0.0425], ["As", 0.8853, 0.6157, 0.0418], ["Al", 0.0347, 0.2181, 0.0036], ["In", 0.2499, 0.9867, 0.013], ["Al", 0.0182, 0.7004, 0.9964], ["In", 0.2463, 0.5091, 0.0019], ["Al", 0.5227, 0.2569, 0.9995], ["In", 0.7221, 0.0355, 0.9969], ["Al", 0.5208, 0.7572, 0.0012], ["In", 0.7348, 0.5069, 0.0007], ["O", 0.5988, 0.9656, 0.9406], ["O", 0.4917, 0.2857, 0.6218], ["O", 0.0574, 0.564, 0.7812], ["O", 0.4113, 0.8473, 0.7171], ["O", 0.8314, 0.6801, 0.8634], ["B", 0.8229, 0.8716, 0.528], ["O", 0.0764, 0.7315, 0.4807], ["O", 0.6625, 0.185, 0.8194], ["O", 0.9692, 0.8039, 0.8937], ["O", 0.9521, 0.4481, 0.5434], ["B", 0.3765, 0.2863, 0.7016], ["O", 0.7592, 0.0996, 0.7676], ["O", 0.6349, 0.2171, 0.7323], ["B", 0.0404, 0.4604, 0.5187], ["B", 0.4431, 0.9586, 0.7175], ["B", 0.593, 0.7992, 0.6214], ["B", 0.2398, 0.4916, 0.9099], ["O", 0.7929, 0.1672, 0.4567], ["B", 0.0462, 0.0759, 0.471], ["B", 0.6679, 0.2619, 0.8476], ["O", 0.5133, 0.6242, 0.9255], ["O", 0.2727, 0.7706, 0.4672], ["B", 0.4905, 0.5557, 0.8513], ["B", 0.0537, 0.471, 0.8782], ["O", 0.5495, 0.4658, 0.8647], ["B", 0.3362, 0.0361, 0.5487], ["B", 0.1465, 0.6277, 0.5449], ["O", 0.0275, 0.853, 0.7081], ["B", 0.8276, 0.9863, 0.6314], ["B", 0.1922, 0.7389, 0.4914], ["B", 0.702, 0.9953, 0.9226], ["O", 0.1821, 0.4627, 0.6467], ["B", 0.8784, 0.5758, 0.8589], ["O", 0.9759, 0.9954, 0.4852], ["O", 0.111, 0.6052, 0.4281], ["O", 0.2188, 0.2893, 0.8696], ["B", 0.1525, 0.3272, 0.8399], ["O", 0.6719, 0.0216, 0.481], ["B", 0.7419, 0.1131, 0.8048], ["O", 0.358, 0.7911, 0.6552], ["O", 0.2492, 0.6056, 0.7622], ["O", 0.8386, 0.8497, 0.4899], ["B", 0.2858, 0.433, 0.661], ["O", 0.0639, 0.3984, 0.8481], ["B", 0.1942, 0.196, 0.4985], ["O", 0.0798, 0.9292, 0.7656], ["B", 0.9357, 0.3419, 0.6935], ["B", 0.2185, 0.1949, 0.7904], ["O", 0.8845, 0.2256, 0.6012], ["O", 0.8144, 0.8728, 0.8592], ["O", 0.0326, 0.4073, 0.4835], ["O", 0.483, 0.0055, 0.6237], ["B", 0.7768, 0.1829, 0.6091], ["B", 0.5961, 0.6105, 0.5947], ["O", 0.2326, 0.9951, 0.9465], ["O", 0.9987, 0.7952, 0.6087], ["O", 0.9646, 0.6867, 0.7372], ["B", 0.2985, 0.5558, 0.8438], ["B", 0.0204, 0.9421, 0.7323], ["B", 0.1325, 0.9961, 0.791], ["B", 0.0383, 0.6527, 0.456], ["O", 0.1766, 0.2967, 0.8042], ["B", 0.4394, 0.2791, 0.5882], ["O", 0.3004, 0.5452, 0.8829], ["B", 0.9377, 0.2849, 0.6288], ["O", 0.1408, 0.11, 0.7857], ["O", 0.8238, 0.8901, 0.6102], ["B", 0.3722, 0.7676, 0.6926], ["O", 0.2977, 0.4563, 0.9431], ["O", 0.6277, 0.114, 0.4238], ["O", 0.7461, 0.9519, 0.5393], ["O", 0.6291, 0.1745, 0.9846], ["O", 0.5075, 0.007, 0.6899], ["B", 0.7238, 0.1413, 0.7341], ["O", 0.8889, 0.2836, 0.6641], ["O", 0.7024, 0.0198, 0.8849], ["B", 0.5221, 0.7019, 0.8968], ["O", 0.8861, 0.5117, 0.7519], ["O", 0.834, 0.3792, 0.4938], ["O", 0.3366, 0.6415, 0.6105], ["B", 0.2049, 0.9794, 0.8569], ["O", 0.0374, 0.3428, 0.6233], ["O", 0.128, 0.4693, 0.9083], ["O", 0.2724, 0.1753, 0.4677], ["O", 0.5155, 0.6655, 0.8605], ["B", 0.9238, 0.3876, 0.4701], ["O", 0.3495, 0.1784, 0.713], ["B", 0.532, 0.9593, 0.6556], ["O", 0.6285, 0.1116, 0.5393], ["O", 0.8318, 0.3509, 0.7899], ["B", 0.185, 0.1037, 0.9501], ["O", 0.6842, 0.2519, 0.604], ["B", 0.365, 0.1274, 0.7469], ["O", 0.8377, 0.5089, 0.831], ["B", 0.8473, 0.4152, 0.5305], ["O", 0.9409, 0.7499, 0.9583], ["O", 0.3245, 0.3039, 0.5854], ["B", 0.9718, 0.5868, 0.7563], ["B", 0.0011, 0.7956, 0.9301], ["O", 0.03, 0.4085, 0.6872], ["B", 0.9212, 0.3678, 0.9599], ["O", 0.3833, 0.4813, 0.6487], ["O", 0.9092, 0.386, 0.4316], ["O", 0.5881, 0.2707, 0.4989], ["O", 0.461, 0.8396, 0.9658], ["O", 0.5183, 0.4119, 0.4571], ["B", 0.1686, 0.5833, 0.7885], ["O", 0.8672, 0.4581, 0.9603], ["B", 0.2933, 0.7327, 0.6287], ["O", 0.6004, 0.8651, 0.6533], ["O", 0.0969, 0.6439, 0.5788], ["O", 0.312, 0.034, 0.5106], ["O", 0.9036, 0.9032, 0.4298], ["B", 0.5886, 0.5878, 0.9524], ["B", 0.5839, 0.2633, 0.7014], ["O", 0.2891, 0.3487, 0.6874], ["O", 0.9671, 0.5449, 0.8816], ["O", 0.8937, 0.9929, 0.6627], ["B", 0.5734, 0.211, 0.5316], ["O", 0.6434, 0.6135, 0.4334], ["O", 0.8052, 0.0433, 0.8274], ["B", 0.6982, 0.1041, 0.4548], ["B", 0.5246, 0.3654, 0.8824], ["O", 0.0879, 0.1551, 0.4959], ["B", 0.0967, 0.7381, 0.6014], ["O", 0.8888, 0.8128, 0.5527], ["B", 0.8724, 0.398, 0.7576], ["B", 0.2152, 0.1839, 0.8847], ["B", 0.8734, 0.0422, 0.697], ["O", 0.4127, 0.0308, 0.4521], ["B", 0.6621, 0.4936, 0.5434], ["O", 0.6572, 0.5941, 0.563], ["O", 0.5347, 0.8155, 0.9029], ["O", 0.9548, 0.0342, 0.7248], ["O", 0.1875, 0.1808, 0.9223], ["B", 0.0837, 0.4045, 0.6526], ["O", 0.4117, 0.9606, 0.5616], ["O", 0.207, 0.9033, 0.8861], ["O", 0.2126, 0.7105, 0.5285], ["B", 0.2744, 0.228, 0.5615], ["O", 0.4084, 0.0205, 0.7485], ["O", 0.1988, 0.5748, 0.826], ["B", 0.246, 0.6532, 0.7272], ["B", 0.0489, 0.7447, 0.7194], ["O", 0.5385, 0.8401, 0.5899], ["O", 0.4849, 0.3242, 0.7048], ["O", 0.2275, 0.2613, 0.5279], ["O", 0.2306, 0.0923, 0.8622], ["O", 0.7735, 0.0979, 0.7024], ["O", 0.6285, 0.6902, 0.621], ["B", 0.6841, 0.0292, 0.5192], ["O", 0.1327, 0.6229, 0.9851], ["O", 0.1312, 0.5278, 0.525], ["B", 0.3935, 0.3815, 0.9423], ["O", 0.5782, 0.2688, 0.8721], ["B", 0.4781, 0.9388, 0.5921], ["O", 0.5831, 0.4683, 0.517], ["O", 0.9766, 0.2752, 0.9616], ["B", 0.6024, 0.2636, 0.6309], ["B", 0.5628, 0.3841, 0.4909], ["O", 0.7933, 0.0046, 0.9447], ["O", 0.44, 0.3565, 0.9088], ["O", 0.1072, 0.8426, 0.9405], ["B", 0.9033, 0.8307, 0.5907], ["O", 0.4892, 0.2465, 0.5552], ["O", 0.7565, 0.3373, 0.8517], ["O", 0.9337, 0.6064, 0.4535], ["O", 0.3451, 0.6632, 0.7076], ["O", 0.1904, 0.7773, 0.6201], ["O", 0.3277, 0.1834, 0.7789], ["O", 0.6355, 0.2539, 0.6673], ["O", 0.1745, 0.9412, 0.8226], ["O", 0.4192, 0.335, 0.9757], ["O", 0.1421, 0.1275, 0.9849], ["B", 0.7755, 0.981, 0.8581], ["B", 0.8108, 0.3987, 0.8244], ["B", 0.4085, 0.5557, 0.6211], ["O", 0.6306, 0.4833, 0.9538], ["O", 0.5075, 0.5387, 0.6018], ["B", 0.8717, 0.7844, 0.8734], ["B", 0.1819, 0.9101, 0.9231], ["O", 0.7598, 0.0742, 0.6196], ["O", 0.079, 0.0793, 0.4335], ["O", 0.2841, 0.1147, 0.571], ["O", 0.8885, 0.3255, 0.728], ["B", 0.3402, 0.075, 0.4761], ["O", 0.1507, 0.6957, 0.7105], ["B", 0.5294, 0.8732, 0.9365], ["O", 0.754, 0.4265, 0.552], ["O", 0.6201, 0.6626, 0.9818], ["O", 0.4, 0.5411, 0.8266], ["B", 0.9062, 0.9148, 0.468]]}, "structure_after_r2scan": {"lattice_angstrom": [[11.771, 0.0, 0.0], [0.0, 11.771, 0.0], [0.0, 0.0, 35.514]], "sites_fractional": [["Al", 0.9921, 0.9943, 0.4049], ["In", 0.2159, 0.2162, 0.4086], ["Al", 0.9753, 0.5277, 0.4136], ["In", 0.2396, 0.7276, 0.4149], ["Al", 0.5055, 0.0319, 0.4134], ["In", 0.7731, 0.2679, 0.4099], ["Al", 0.5452, 0.5243, 0.4224], ["In", 0.7608, 0.7322, 0.414], ["As", 0.105, 0.3797, 0.3756], ["As", 0.3813, 0.1319, 0.3691], ["As", 0.1204, 0.8671, 0.3717], ["As", 0.3953, 0.6189, 0.3785], ["As", 0.6149, 0.3784, 0.3752], ["As", 0.8869, 0.1294, 0.3672], ["As", 0.6106, 0.8746, 0.3791], ["As", 0.8823, 0.6307, 0.3632], ["Al", 0.004, 0.2539, 0.3298], ["In", 0.2494, 0.9972, 0.3299], ["Al", 0.0043, 0.7539, 0.3284], ["In", 0.2539, 0.4992, 0.3343], ["Al", 0.5039, 0.2567, 0.331], ["In", 0.7418, 0.9941, 0.3329], ["Al", 0.5006, 0.7506, 0.3344], ["In", 0.7434, 0.4945, 0.3298], ["As", 0.1142, 0.125, 0.29], ["As", 0.3858, 0.375, 0.29], ["As", 0.1142, 0.625, 0.29], ["As", 0.3858, 0.875, 0.29], ["As", 0.6142, 0.125, 0.29], ["As", 0.8858, 0.375, 0.29], ["As", 0.6142, 0.625, 0.29], ["As", 0.8858, 0.875, 0.29], ["Al", 0.0, 0.0, 0.2486], ["In", 0.25, 0.25, 0.2486], ["Al", 0.0, 0.5, 0.2486], ["In", 0.25, 0.75, 0.2486], ["Al", 0.5, 0.0, 0.2486], ["In", 0.75, 0.25, 0.2486], ["Al", 0.5, 0.5, 0.2486], ["In", 0.75, 0.75, 0.2486], ["As", 0.1142, 0.375, 0.2072], ["As", 0.3858, 0.125, 0.2072], ["As", 0.1142, 0.875, 0.2072], ["As", 0.3858, 0.625, 0.2072], ["As", 0.6142, 0.375, 0.2072], ["As", 0.8858, 0.125, 0.2072], ["As", 0.6142, 0.875, 0.2072], ["As", 0.8858, 0.625, 0.2072], ["Al", 0.0, 0.25, 0.1657], ["In", 0.25, 0.0, 0.1657], ["Al", 0.0, 0.75, 0.1657], ["In", 0.25, 0.5, 0.1657], ["Al", 0.5, 0.25, 0.1657], ["In", 0.75, 0.0, 0.1657], ["Al", 0.5, 0.75, 0.1657], ["In", 0.75, 0.5, 0.1657], ["As", 0.1142, 0.125, 0.1243], ["As", 0.3858, 0.375, 0.1243], ["As", 0.1142, 0.625, 0.1243], ["As", 0.3858, 0.875, 0.1243], ["As", 0.6142, 0.125, 0.1243], ["As", 0.8858, 0.375, 0.1243], ["As", 0.6142, 0.625, 0.1243], ["As", 0.8858, 0.875, 0.1243], ["Al", 0.0006, 0.9967, 0.0823], ["In", 0.2542, 0.2448, 0.0827], ["Al", 0.9951, 0.4986, 0.0825], ["In", 0.2477, 0.75, 0.0836], ["Al", 0.4999, 0.0023, 0.0842], ["In", 0.7541, 0.249, 0.0819], ["Al", 0.5, 0.501, 0.0845], ["In", 0.751, 0.752, 0.0824], ["As", 0.1113, 0.3672, 0.0427], ["As", 0.3928, 0.1239, 0.0403], ["As", 0.1067, 0.8633, 0.04], ["As", 0.3856, 0.6233, 0.0432], ["As", 0.6122, 0.3789, 0.0448], ["As", 0.886, 0.1155, 0.0395], ["As", 0.6194, 0.8888, 0.0437], ["As", 0.8798, 0.6209, 0.0403], ["Al", 0.0332, 0.2146, 0.0034], ["In", 0.2742, 0.9654, 0.0078], ["Al", 0.0174, 0.7121, 0.9973], ["In", 0.2309, 0.5132, 0.0058], ["Al", 0.5092, 0.2597, 0.9993], ["In", 0.7092, 0.0442, 0.9983], ["Al", 0.4983, 0.7625, 0.0078], ["In", 0.7263, 0.5128, 0.9999], ["O", 0.5447, 0.9592, 0.947], ["O", 0.4761, 0.3134, 0.6323], ["O", 0.002, 0.5485, 0.7875], ["O", 0.3431, 0.8524, 0.7253], ["O", 0.8273, 0.6964, 0.8562], ["B", 0.7996, 0.9059, 0.5308], ["O", 0.0509, 0.7614, 0.4769], ["O", 0.6465, 0.1786, 0.832], ["O", 0.9757, 0.7871, 0.8926], ["O", 0.9293, 0.4742, 0.545], ["B", 0.3555, 0.3257, 0.7124], ["O", 0.6721, 0.0817, 0.774], ["O", 0.589, 0.2402, 0.743], ["B", 0.0169, 0.4926, 0.5203], ["B", 0.3695, 0.9648, 0.7213], ["B", 0.5407, 0.7824, 0.6325], ["B", 0.1905, 0.4804, 0.9162], ["O", 0.7727, 0.1867, 0.4612], ["B", 0.0469, 0.0867, 0.4726], ["B", 0.6432, 0.2649, 0.8566], ["O", 0.4672, 0.6198, 0.9325], ["O", 0.2531, 0.7806, 0.4697], ["B", 0.4399, 0.558, 0.857], ["B", 0.0029, 0.4625, 0.8847], ["O", 0.5104, 0.4713, 0.8665], ["B", 0.3505, 0.0348, 0.5468], ["B", 0.1073, 0.6678, 0.5465], ["O", 0.936, 0.8391, 0.7178], ["B", 0.7572, 0.9824, 0.6369], ["B", 0.1628, 0.7663, 0.4916], ["B", 0.6456, 0.9772, 0.926], ["O", 0.1355, 0.4638, 0.6574], ["B", 0.8518, 0.5834, 0.8583], ["O", 0.9683, 0.0153, 0.4876], ["O", 0.0944, 0.6177, 0.4301], ["O", 0.1786, 0.2988, 0.8675], ["B", 0.0905, 0.3227, 0.8426], ["O", 0.6382, 0.0587, 0.4884], ["B", 0.6828, 0.0882, 0.812], ["O", 0.3015, 0.7912, 0.6631], ["O", 0.1931, 0.5919, 0.7692], ["O", 0.8175, 0.8845, 0.4931], ["B", 0.2432, 0.4518, 0.6714], ["O", 0.9997, 0.3829, 0.8561], ["B", 0.2059, 0.1976, 0.4988], ["O", 0.9969, 0.9247, 0.7728], ["B", 0.9171, 0.2999, 0.7053], ["B", 0.1466, 0.1958, 0.7893], ["O", 0.8578, 0.2064, 0.6113], ["O", 0.8128, 0.8857, 0.876], ["O", 0.0131, 0.4397, 0.4853], ["O", 0.4374, 0.9899, 0.6255], ["B", 0.7434, 0.1852, 0.6185], ["B", 0.5432, 0.5999, 0.6048], ["O", 0.237, 0.0026, 0.9445], ["O", 0.9411, 0.8107, 0.6148], ["O", 0.9179, 0.651, 0.7359], ["B", 0.2455, 0.5451, 0.851], ["B", 0.9351, 0.9327, 0.7401], ["B", 0.066, 0.9941, 0.7925], ["B", 0.0171, 0.6784, 0.453], ["O", 0.0919, 0.2854, 0.8068], ["B", 0.4369, 0.3098, 0.5962], ["O", 0.2458, 0.5435, 0.89], ["B", 0.9163, 0.2563, 0.6396], ["O", 0.0832, 0.1024, 0.781], ["O", 0.7588, 0.8916, 0.6128], ["B", 0.3099, 0.7705, 0.7008], ["O", 0.2538, 0.44, 0.9474], ["O", 0.6188, 0.1185, 0.4253], ["O", 0.7378, 0.9967, 0.5431], ["O", 0.617, 0.1812, 0.9823], ["O", 0.4313, 0.0049, 0.6917], ["B", 0.6549, 0.1434, 0.7424], ["O", 0.8818, 0.2329, 0.6761], ["O", 0.6375, 0.9776, 0.8873], ["B", 0.4578, 0.701, 0.9051], ["O", 0.8466, 0.4772, 0.7532], ["O", 0.8156, 0.4036, 0.4944], ["O", 0.2722, 0.6538, 0.6151], ["B", 0.154, 0.9909, 0.8562], ["O", 0.0053, 0.3293, 0.6338], ["O", 0.0788, 0.4543, 0.9143], ["O", 0.2795, 0.1754, 0.4673], ["O", 0.4547, 0.6683, 0.8683], ["B", 0.9068, 0.4128, 0.4711], ["O", 0.3474, 0.2105, 0.7183], ["B", 0.4691, 0.9491, 0.6603], ["O", 0.6252, 0.1588, 0.5465], ["O", 0.8079, 0.3351, 0.7998], ["B", 0.1882, 0.1114, 0.9499], ["O", 0.6716, 0.2755, 0.619], ["B", 0.3103, 0.1495, 0.7479], ["O", 0.8025, 0.5121, 0.8332], ["B", 0.8271, 0.4346, 0.5315], ["O", 0.9419, 0.7618, 0.9586], ["O", 0.3217, 0.3091, 0.5888], ["B", 0.9247, 0.5593, 0.7587], ["B", 0.0038, 0.7987, 0.9295], ["O", 0.0005, 0.3799, 0.699], ["B", 0.9067, 0.3555, 0.9602], ["O", 0.3331, 0.5003, 0.6539], ["O", 0.8966, 0.4062, 0.4328], ["O", 0.5678, 0.3046, 0.5031], ["O", 0.4068, 0.8477, 0.9782], ["O", 0.5024, 0.4441, 0.4605], ["B", 0.1133, 0.5646, 0.7953], ["O", 0.8491, 0.4433, 0.9602], ["B", 0.2329, 0.7414, 0.6361], ["O", 0.5369, 0.854, 0.6633], ["O", 0.0518, 0.6788, 0.5797], ["O", 0.3152, 0.0346, 0.51], ["O", 0.8978, 0.9149, 0.4332], ["B", 0.5602, 0.599, 0.9556], ["B", 0.5545, 0.3053, 0.7132], ["O", 0.2596, 0.3819, 0.7016], ["O", 0.9259, 0.547, 0.8857], ["O", 0.8061, 0.9761, 0.6713], ["B", 0.5688, 0.2573, 0.5382], ["O", 0.6472, 0.6194, 0.4323], ["O", 0.7325, 0.996, 0.8285], ["B", 0.6775, 0.1237, 0.4588], ["B", 0.4891, 0.3722, 0.8855], ["O", 0.0966, 0.1633, 0.497], ["B", 0.0418, 0.7592, 0.6069], ["O", 0.8488, 0.8337, 0.5561], ["B", 0.8442, 0.3672, 0.7652], ["B", 0.1764, 0.1947, 0.8841], ["B", 0.7908, 0.0351, 0.7041], ["O", 0.408, 0.0206, 0.4501], ["B", 0.6404, 0.5009, 0.5513], ["O", 0.6276, 0.5746, 0.5808], ["O", 0.4514, 0.8145, 0.9127], ["O", 0.8709, 0.0253, 0.732], ["O", 0.1929, 0.1898, 0.9221], ["B", 0.0475, 0.3908, 0.6636], ["O", 0.4177, 0.9498, 0.559], ["O", 0.1961, 0.9215, 0.8835], ["O", 0.1666, 0.7552, 0.5305], ["B", 0.2909, 0.231, 0.5621], ["O", 0.328, 0.0349, 0.7491], ["O", 0.1441, 0.5484, 0.8323], ["B", 0.1899, 0.6619, 0.7389], ["B", 0.9872, 0.7406, 0.7289], ["O", 0.5079, 0.8211, 0.5976], ["O", 0.4596, 0.3736, 0.7157], ["O", 0.2434, 0.2605, 0.5284], ["O", 0.1453, 0.1062, 0.8615], ["O", 0.696, 0.1003, 0.7092], ["O", 0.5649, 0.6708, 0.6354], ["B", 0.6692, 0.0726, 0.525], ["O", 0.1274, 0.6294, 0.9839], ["O", 0.1024, 0.5668, 0.5266], ["B", 0.3588, 0.3794, 0.9444], ["O", 0.5487, 0.2759, 0.8787], ["B", 0.4554, 0.9237, 0.5943], ["O", 0.5706, 0.5013, 0.5209], ["O", 0.966, 0.2655, 0.9619], ["B", 0.5864, 0.298, 0.6438], ["B", 0.5469, 0.4182, 0.4943], ["O", 0.7424, 0.9939, 0.9443], ["O", 0.3984, 0.365, 0.9092], ["O", 0.1066, 0.8542, 0.9391], ["B", 0.8487, 0.8435, 0.5946], ["O", 0.507, 0.3085, 0.5658], ["O", 0.7269, 0.3456, 0.86], ["O", 0.9096, 0.6385, 0.4481], ["O", 0.2817, 0.6662, 0.7156], ["O", 0.1296, 0.7892, 0.6303], ["O", 0.2549, 0.2064, 0.7767], ["O", 0.6159, 0.3047, 0.6807], ["O", 0.1173, 0.9457, 0.8235], ["O", 0.4029, 0.3394, 0.9765], ["O", 0.1438, 0.1315, 0.9841], ["B", 0.7265, 0.9531, 0.8641], ["B", 0.7829, 0.398, 0.8312], ["B", 0.3469, 0.5687, 0.6237], ["O", 0.616, 0.501, 0.9547], ["O", 0.439, 0.5511, 0.6009], ["B", 0.8713, 0.7878, 0.8753], ["B", 0.1791, 0.9223, 0.9211], ["O", 0.7035, 0.0792, 0.625], ["O", 0.0778, 0.084, 0.4351], ["O", 0.3185, 0.1203, 0.5703], ["O", 0.8696, 0.2836, 0.7398], ["B", 0.3425, 0.0717, 0.4747], ["O", 0.1026, 0.7344, 0.7303], ["B", 0.4668, 0.8753, 0.945], ["O", 0.7354, 0.4333, 0.5542], ["O", 0.593, 0.6825, 0.9811], ["O", 0.3472, 0.5386, 0.8337], ["B", 0.8953, 0.9368, 0.4709]]}, "definitions": "The barrier for holes is the channel's valence edge less the insulator's, and that for electrons is the insulator's conduction edge less the channel's. By our own rule, the glass's valence edge passes over one filled level for every 20 anions, which in oxides usually puts it 0.2 to 0.7 eV under the highest, and with nitrogen can put it further. Its conduction edge passes over up to as many empty levels that are spread over fewer than ten atoms.", "run_times": ["r²SCAN and HSE06 on the channel's crystal in our DFT code (8 atoms): 322 s on 16 vCPUs (Intel Xeon).", "melt, quench and vibrations of the glass with PET-MAD, 6 runs (130 atoms): 1,594 to 1,760 s each on 4 vCPUs (Intel Xeon).", "r²SCAN relaxation of the glass in our DFT code, 6 runs (130 atoms): 505 to 1,236 s each on 16 vCPUs (AMD EPYC, Intel Xeon).", "levels of the glass in our DFT code, once with HSE06 and twice with dielectric-dependent PBE0, 6 runs (130 atoms): 222 to 370 s each on 16 vCPUs (AMD EPYC, Intel Xeon).", "melt and quench of the insulator on the channel with PET-MAD, 10 runs (280 atoms): 725 to 1,945 s each on 16 vCPUs (AMD EPYC, Intel Xeon).", "r²SCAN relaxation of the stack in our DFT code, 10 runs (280 atoms): 270 to 1,037 s each on 16 vCPUs (AMD EPYC, Intel Xeon)."]}